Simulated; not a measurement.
{"property": "adsorption energy", "adsorbate": "NH2", "adsorbate_name": "amino radical", "adsorbate_formula": "H2N", "surface": "bare Cu(100)", "series": ["Adsorption of NHx on bare Cu(100), changing the number of H", "Adsorption of the radicals CH3, NH2, OH and F on bare Cu(100), changing the element", "Adsorption of NH2 on bare Cu, changing the face"], "definition": "The energy of the slab with one adsorbate, less those of the relaxed clean slab and the free adsorbate, so that a negative one means binding. It has no zero-point, thermal or spin–orbit term.", "method": "Plane-wave PAW DFT, with a dipole correction and Gaussian smearing of 0.2 eV, extrapolated to none. r²SCAN+rVV10 relaxed the slabs at a cutoff of 570 eV with a shifted 2×2 mesh, and their energies are single points with a shifted 4×4 mesh. rev-vdW-DF2, vdW-DF2 and RPBE each relaxed the lowest structure and its references again, with no search of its own (so a looser form may be lower in it) and with the slab scaled to its own lattice, at 510 eV (570 for vdW-DF2). The free adsorbate is in a box, at Γ with 0.01 eV of smearing. The DFT code's cutoffs are the middle of a smooth edge, and its single points have its search for lower electronic states. The slab's runs have no spin, and that with the adsorbate was tested for a magnetic state.", "slab": "The slab was cut from the bulk crystal, with 4 atomic layers. The lowest 2 are held at the bulk's places. Its cell has 64 Cu, and one adsorbate on one side, which is 0.99 per nm².", "search": "The learned potential PET-MAD with D3 and another learned potential proposed poses from 208 starts and 24 further moves. DFT took a few steps in 7 trials, and went on to relax 3. The search was for the whole molecule, and didn't look for its reactions, whose products may lie much lower. Starts were put in contact, so a barrier may lie between the gas and a structure here.", "known_errors": "Against 21 measured energies of atoms, CH₃, CO and NO on late transition metals, most at a higher coverage than ours, r²SCAN+rVV10 failed our check. It missed them by 0.55 eV on average (23% of their mean), always binding too strongly, and changes between like cases by 0.14 eV (38%). The other methods' errors in the energies were 20% in rev-vdW-DF2, 8% in vdW-DF2 and 8% in RPBE. For CO and NO alone r²SCAN+rVV10's error was 51%, and it put CO on another site on 4 of 5 metals where it is measured on top. Against the RPA on its own structures, on Cu, Ru, Mo and TiN, r²SCAN+rVV10 bound molecules more strongly by 0.42 eV on average (44%, in 38 cases), and atoms and radicals by 0.45 eV (12%, in 17). rev-vdW-DF2 did so by 21% and 13%. In 70 random cases, two searches that were at least as thorough as this one differed by over 0.05 eV in five (by up to 1.2 eV, or about 50%), and in a sixth only one of them found a minimum with the molecule whole. So a lower structure is missed in a few per cent or more. In 25 cases, 1.3 to 2 times the area moved the energy by 0.02 eV on average (1%), and 0.19 at most. On ten metallic faces two more held layers moved CO's and O's energies by 0.06 eV on average (2%), and by 0.13 at most.", "adsorption_energy_eV": {"r²SCAN+rVV10": -2.87, "rev-vdW-DF2": -2.84, "vdW-DF2": -2.41, "RPBE": -2.29}, "agreement": "The 4 functionals agree on the sign. They span 0.58 eV, or 20% of r²SCAN+rVV10's value.", "in_r²SCAN+rVV10": {"geometry": {"about": "A bond here is a distance within 0.4 Å of the sum of two covalent radii, or 0.3 Å with H.", "binding": "Its N is bonded to 2 Cu of the surface.", "bonds_to_the_surface": {"adsorbate N (which had bonds to 2 H) to surface Cu": {"ang": [1.94, 1.94], "bond_index_ICOBI": [0.31, 0.31]}}, "height_of_its_lowest_N_over_the_outermost_Cu_ang": 1.57, "its_most_changed_bonds_free_and_adsorbed_ang": {"N–H": [[1.026, 1.015], [1.026, 1.015]]}, "angles_free_and_adsorbed_deg": {"at its bonded N": [[102.8], [107.2]]}, "largest_move_in_the_slab_but_for_H_ang": {"Cu": 0.16}, "shortest_distance_to_its_periodic_images_ang": 8.44}, "parts_of_the_energy_eV": {"straining_the_slab": 0.13, "straining_the_adsorbate": 0.02, "joining_the_two_in_those_shapes": -3.02}, "rVV10's_term_within_the_whole_eV": -0.14, "bader_charges_e": {"net_on_the_adsorbate's_atoms": -0.45, "at_its_closest_bonds_before_and_after": {"adsorbate N (which had bonds to 2 H)": [-0.67, -1.18], "surface Cu": [-0.02, 0.23]}}, "dipole_of_the_free_adsorbate_debye": 1.77, "work_function_clean_and_covered_eV": [4.66, 4.35], "d_band_centre_of_the_clean_site_from_the_fermi_level_eV": {"Cu": -2.5}, "moments_muB": {"free_adsorbate": 1.0, "clean_slab": 0.0, "slab_with_the_adsorbate": 0.0, "of_which_on_the_adsorbate_by_hirshfeld": 0.0}, "vibrations": {"about": "Harmonic and unscaled. The slab is fixed but for atoms bonded to the adsorbate (unless 6.5 or more times as heavy as their partner), so some modes are partly the slab's. The zero-point change is with all of it fixed. The adsorbed list has only modes with over 12% of their kinetic energy on the adsorbate. Modes against the surface are rough, and those under 100 cm⁻¹ aren't listed.", "free_per_cm": [3455, 3361, 1531], "adsorbed_per_cm": [3545, 3454, 1537, 664, 645, 572, 496, 397, 133, 128, 118], "change_of_zero_point_energy_on_adsorption_eV": 0.19}, "structure": {"about": "In Å, from the slab's nearest atom, with z along the outward normal.", "cell_ang": [[10.07, 0.0, 0.0], [0.0, 10.07, 0.0], [0.0, 0.0, 22.0]], "adsorbate": ["N 0.00 1.32 1.43", "H 0.81 1.32 2.03", "H -0.82 1.32 2.03"], "nearest_atoms_of_the_slab": ["Cu 0.00 0.00 0.00", "Cu 0.00 2.64 0.00", "Cu -2.56 0.05 -0.17", "Cu -2.56 2.59 -0.17", "Cu 2.56 2.59 -0.17", "Cu 2.56 0.05 -0.17", "Cu -1.24 1.32 -1.87", "Cu 1.24 1.32 -1.87", "Cu 0.00 5.12 -0.15", "Cu 0.00 -2.48 -0.15"]}}, "as_the_other_functionals_relaxed_it": {"rev-vdW-DF2": {"lattice_longer_by_percent": 1.3, "bond_from_its_N_to_Cu_ang": 1.96}, "vdW-DF2": {"lattice_longer_by_percent": 5.4, "bond_from_its_N_to_Cu_ang": 2.01}, "RPBE": {"lattice_longer_by_percent": 3.2, "bond_from_its_N_to_Cu_ang": 1.98}}, "orbital_levels_from_the_vacuum_eV": {"about": "An empty level within 1.2 eV of the vacuum is left out.", "r²SCAN+rVV10": {"free_adsorbate": {"highest_filled": -7.51, "lowest_empty": -3.56}}}, "runs_below": "They are those on the slab with its adsorbate, and any that ran out of memory. The references' had like inputs, and are left out with their warnings. The first steps were stopped after six on purpose, which the DFT code can call a failure.", "run_times": ["relaxations with a learned potential, and not DFT (67 atoms): 14 s on one shared H100.", "search for poses with the learned potential PET-MAD-S 1.6.0 and D3 (67 atoms): 237 s on 16 vCPUs (Intel Xeon).", "r²SCAN+rVV10 first steps from several poses in the DFT code, 2 runs (67 atoms): 393 to 432 s each on 8 vCPUs (AMD EPYC).", "r²SCAN+rVV10 relaxation, 2 runs (67 atoms): 100 to 126 s each on 8 vCPUs (AMD EPYC).", "r²SCAN+rVV10 forces at displaced structures, for vibrations, in the DFT code (67 atoms): 1,759 s on 8 vCPUs (AMD EPYC).", "r²SCAN+rVV10 single point (67 atoms): 609 s on 16 vCPUs (AMD EPYC).", "rev-vdW-DF2 relaxation (67 atoms): 196 s on 8 vCPUs (Intel Xeon).", "rev-vdW-DF2 single point (67 atoms): 67 s on 16 vCPUs (AMD EPYC).", "vdW-DF2 relaxation (67 atoms): 113 s on 8 vCPUs (AMD EPYC).", "vdW-DF2 single point (67 atoms): 72 s on 16 vCPUs (AMD EPYC).", "RPBE relaxation (67 atoms): 185 s on 8 vCPUs (Intel Xeon).", "RPBE single point (67 atoms): 58 s on 16 vCPUs (AMD EPYC)."]}